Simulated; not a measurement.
{"formula": "ZrTi2Ni3PdAs4", "space_group": "Pm", "property": "relaxed structure and formation energy", "method": {"name": "r²SCAN", "program": "dft", "known_error": "On compounds other than oxides and halides in our tests, it missed measured formation enthalpies by 0.06 eV per atom and volumes by 1.6% on average. Its competing phases and elements may have used any of our builds. Put on one zero, their energies agreed within 0.13 meV per atom in nine of ten, but about one magnetic run in fifty ended in another state."}, "notes": ["A learned potential took the relaxation's first steps, and DFT finished it. No distortion of lower symmetry was looked for, except any that an order of spins or orbitals brings, so the crystal may be unstable against one.", "The hull is built from a list of measured and predicted phases of these elements, in the same method. Most of those were relaxed by a learned potential and then loosely by DFT, which in a few left the potential's cell as it was.", "In our tests the cohesive energies of 22 transition metals missed by 0.4 eV per atom on average, and a compound carries its elements' errors in proportion.", "The states at the Fermi level are averaged over about 0.1 eV.", "A label such as Ti1 counts that element's sites, in the structure's order.", "The formation energy is relative to ω-Zr (lower in r²SCAN than its usual form), ω-Ti (lower in r²SCAN than its usual form), ferromagnetic fcc Ni, fcc Pd (ferromagnetic in r²SCAN, unlike the real metal; the moments lower that metal by about 10 meV per Pd atom) and black As (not its usual form).", "Our list of phases has no other structure of this formula, so none was compared."], "values": {"formation_energy_eV_per_atom": -0.783, "energy_above_hull_meV_per_atom": 32, "cohesive_energy_eV_per_atom": 4.84, "band_gap_eV": 0.0, "states_at_fermi_level_per_eV_per_atom": 0.2, "unenhanced_sommerfeld_coefficient_mJ_per_K2_per_mol_of_atoms": 0.47, "density_g_per_cm3": 7.49, "volume_Å3_per_atom": 15.51, "magnetic_order": "none", "dimensions_of_bonding": 3, "is_polar": true, "nearest_neighbours_Å": {"Ni–As": 2.32, "Pd–As": 2.46, "Ti–As": 2.49, "Zr–As": 2.7}, "neighbours": {"Zr": "5 As (3 at 2.70 and 2 at 2.79 Å), 5 Ni (1 at 2.74, 2 at 2.81 and 2 at 2.91 Å), 1 Pd at 3.06 Å and 2 Ti at 3.35 Å [1 more As at 3.41 Å]", "Ti1": "5 As (2 at 2.64, 2 at 2.79 and 1 at 2.80 Å), 4 Ni (1 at 2.66, 2 at 2.81 and 1 at 3.03 Å), 2 Pd at 2.90 Å, 2 Ti at 3.24 and 3.32 Å and 2 Zr at 3.35 Å [1 more As at 3.61 Å]", "Ti2": "5 As (1 at 2.49, 2 at 2.61 and 2 at 2.70 Å), 4 Ni (1 at 2.82, 2 at 3.00 and 1 at 3.02 Å), 2 Pd at 2.88 Å and 2 Ti at 3.24 and 3.32 Å", "Ni1": "4 As (1 at 2.33, 1 at 2.42 and 2 at 2.43 Å), 2 Ni at 2.59 Å, 1 Zr at 2.74 Å and 4 Ti (2 at 2.81 and 2 at 3.00 Å) [NiAs₄ tetrahedron, angles 102 to 114°]", "Ni2": "4 As (2 at 2.32, 1 at 2.40 and 1 at 2.49 Å), 2 Ni at 2.59 Å, 2 Ti at 2.66 and 3.02 Å and 2 Zr at 2.81 Å [NiAs₄ tetrahedron, angles 103 to 116°]", "Ni3": "4 As (1 at 2.39, 2 at 2.43 and 1 at 2.46 Å), 2 Pd at 2.76 Å, 2 Ti at 2.82 and 3.03 Å and 2 Zr at 2.91 Å", "Pd": "4 As (2 at 2.46, 1 at 2.52 and 1 at 2.54 Å), 2 Ni at 2.76 Å, 4 Ti (2 at 2.88 and 2 at 2.90 Å) and 1 Zr at 3.06 Å", "As1": "3 Ni (2 at 2.32 and 1 at 2.42 Å), 1 Pd at 2.52 Å and 4 Ti (2 at 2.61 and 2 at 2.79 Å)", "As2": "3 Ni (1 at 2.33 and 2 at 2.43 Å), 1 Pd at 2.54 Å, 4 Ti (2 at 2.64 and 2 at 2.70 Å) and 1 Zr at 2.70 Å", "As3": "2 Ni at 2.40 and 2.46 Å, 2 Pd at 2.46 Å, 2 Zr at 2.70 Å and 1 Ti at 2.80 Å", "As4": "4 Ni (1 at 2.39, 2 at 2.43 and 1 at 2.49 Å), 1 Ti at 2.49 Å and 2 Zr at 2.79 Å"}, "shortest_distances_of_other_pairs_Å": {"Zr–Zr": 3.78, "Pd–Pd": 3.78}, "lowest_mixture_of_other_formulas": [{"formula": "Ti3Ni4As4", "space_group": "Pm", "share_of_atoms": 0.667, "formation_energy_eV_per_atom": -0.76, "structure_is_from": "OQMD"}, {"formula": "Zr3Pd4As4", "space_group": "Pm", "share_of_atoms": 0.242, "formation_energy_eV_per_atom": -0.934, "structure_is_from": "OQMD"}, {"formula": "Zr2Ni3As3", "space_group": "Pnma", "share_of_atoms": 0.073, "formation_energy_eV_per_atom": -0.861, "structure_is_from": "OQMD"}, {"formula": "Zr2NiAs2", "space_group": "P6_3/mmc", "share_of_atoms": 0.014, "formation_energy_eV_per_atom": -1.142, "structure_is_from": "the Materials Project"}, {"formula": "ZrPd3", "space_group": "P6_3/mmc", "share_of_atoms": 0.004, "formation_energy_eV_per_atom": -0.847, "structure_is_from": "the Materials Project"}], "energy_above_that_mixture_meV_per_atom": 32}, "structure": {"cell": {"a": 6.279, "b": 3.776, "c": 7.197, "beta": 90.84}, "sites": [["Zr", "1a", 0, 0, 0], ["Ti", "1b", 0.0677, 0.5, 0.6201], ["Ti", "1b", 0.5585, 0.5, 0.4876], ["Ni", "1a", 0.9011, 0, 0.3689], ["Ni", "1b", 0.1519, 0.5, 0.2589], ["Ni", "1b", 0.6805, 0.5, 0.8669], ["Pd", "1a", 0.3875, 0, 0.748], ["As", "1a", 0.2845, 0, 0.4078], ["As", "1a", 0.7822, 0, 0.674], ["As", "1b", 0.3025, 0.5, 0.9537], ["As", "1b", 0.7612, 0.5, 0.1924]], "relaxed_in": "r²SCAN", "before_relaxation": {"source": "a calculated one from the Open Quantum Materials Database", "space_group": "Pm", "cell": {"a": 6.273, "b": 3.795, "c": 7.271, "beta": 90.65}, "sites": [["Zr", "1a", 0, 0, 0], ["Ti", "1b", 0.071, 0.5, 0.6204], ["Ti", "1b", 0.5616, 0.5, 0.4902], ["Ni", "1a", 0.9012, 0, 0.3691], ["Ni", "1b", 0.1559, 0.5, 0.2591], ["Ni", "1b", 0.6827, 0.5, 0.8686], ["Pd", "1a", 0.3881, 0, 0.7478], ["As", "1a", 0.2898, 0, 0.4076], ["As", "1a", 0.7854, 0, 0.6742], ["As", "1b", 0.3054, 0.5, 0.9543], ["As", "1b", 0.759, 0.5, 0.1934]]}}, "notes_on_the_results": {"notes": ["Through its 5 As, Zr shares edges with 2 Zr, 2 Ti, 5 Ni and 1 Pd, and corners with 4 Ti, 5 Ni and 3 Pd. Through its 5 As, Ti1 shares edges with 2 Zr, 4 Ti, 4 Ni and 2 Pd, and corners with 4 Ti (Ti–As–Ti 134 to 141°), 6 Ni and 2 Pd. Through its 5 As, Ti2 shares edges with 4 Ti, 4 Ni and 2 Pd, and corners with 4 Zr, 4 Ti (Ti–As–Ti 134 to 141°) and 8 Ni. Through its 4 As, Ni1 shares edges with 1 Zr, 4 Ti and 2 Ni, and corners with 3 Zr, 2 Ti, 6 Ni (Ni–As–Ni 102 to 129°) and 2 Pd. Through its 4 As, Ni2 shares edges with 2 Zr, 2 Ti and 2 Ni, and corners with 6 Ti, 4 Ni (Ni–As–Ni 109 to 129°) and 4 Pd. Through its 4 As, Ni3 shares edges with 2 Zr, 2 Ti and 2 Pd, and corners with 2 Zr, 6 Ti and 8 Ni (Ni–As–Ni 102 to 129°). Through its 4 As, Pd shares edges with 1 Zr, 4 Ti and 2 Ni, and corners with 3 Zr, 2 Ti, 6 Ni and 2 Pd (Pd–As–Pd 100°).", "No lower state came from starting with parallel or opposed spins.", "It has no gap, as the valence and conduction bands overlap, by at least 0.23 eV."]}, "run_times": {"relaxation_and_ground_state": ["The learned potential PET-OMat, first guess at the structure, which DFT may not use (11 atoms): 8 s on 4 vCPUs (AMD EPYC).", "r²SCAN single point, 4 runs (11 atoms): from 29 s (180 k-points, light settings) to 48 s (48 k-points, spin-polarised) on 4 vCPUs (Intel Xeon), summing to 2.4 min.", "r²SCAN single point, 9 runs: from 21 s (11 atoms, 192 k-points, spin-polarised, light settings) to 65 s (22 atoms, 90 k-points, spin-polarised, light settings) on 16 vCPUs (Intel Xeon), summing to 5.7 min.", "r²SCAN relaxation (11 atoms, 216 k-points, 6 steps): 25 s on 16 vCPUs (Intel Xeon).", "r²SCAN single point with band energies, 3 runs (11 atoms, 280 k-points): from 24 s (bands at 35 k-points) to 87 s (bands at 1,165 k-points) on 16 vCPUs (Intel Xeon), summing to 2.6 min.", "Together these used 2.5 vCPU-hours."]}}